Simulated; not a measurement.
{"formula": "Sr4As2O", "space_group": "I4/mmm", "property": "point defect", "of": {"defect": "F on O's site"}, "method": {"name": "DD-RSH-CAM supercell at one k-point, with the atoms held where r²SCAN+rVV10 left them after a search in PBEsol, and corrected for its size", "program": "VASP 6.6.1, with our DFT code for the band gap and the permittivities, and pydefect 0.10.1 for the correction", "known_error": "Seventeen donors' levels were 0.19 eV from measured ones on average, but the six deeper than 0.1 eV were 0.4 off and the worst 1.7."}, "notes": ["Charges from +1 to −1 were calculated, in a supercell of 56 atoms whose images lie 9.7 Å apart. There, at one mean-value k-point, away from Γ, VASP relaxed eleven defect structures with PBEsol, and then, with r²SCAN+rVV10, the best at each charge that the defect held. A relaxation stops, often at its first step in the second functional, once it is predicted to gain under 4 meV more in the first or 8 meV in the second, and that gain is counted. One that runs out of steps may have up to 50 meV left. The size correction (after Kumagai and Oba) uses a static permittivity of 25 to 44 by axis.", "Only the nearest neighbours are listed, so longer bonds may be left out.", "The remaining notes are on the crystal's structure and ground state.", "The gap in r²SCAN+rVV10 is typically 20 to 30% too narrow, by our tests."], "caution": "Some of these results are doubtful; see the notes after them.", "values": {"host_band_gap_eV": 2.07, "stable_charges": [1, 0], "transition_levels": [{"charges": "+1/0", "above_valence_band_eV": 2.07, "below_conduction_band_eV": 0.0, "kind": "shallow donor"}]}, "structure": {"cell": {"a": 4.827, "c": 16.284}, "sites": [["Sr", "4c", 0, 0.5, 0], ["Sr", "4e", 0, 0, 0.1731], ["As", "4e", 0, 0, 0.364], ["O", "2a", 0, 0, 0]], "relaxed_in": "r²SCAN+rVV10", "starting_structure": "a calculated one from the Materials Project"}, "ground_state": {"method": "r²SCAN+rVV10", "program": "our DFT code", "energy_above_hull_meV_per_atom": 0, "magnetic_order": "none"}, "notes_on_the_results": {"notes": ["VASP then ran DD-RSH-CAM on three of the defect's structures and on the perfect cell, with the atoms held. Those are the states that were stable in r²SCAN or might become so, and the hybrid hasn't tested any other charge. The valence-band top is the perfect cell's highest level, moved by r²SCAN's step from its k-point to the true top, and the gap of 2.1 eV is DD-RSH-CAM's by our DFT code. DD-RSH-CAM's share of exact exchange falls from 100% at short range to 15% at long range, which is the inverse of the crystal's electronic permittivity, and is half way between at 0.4 Å.", "As the Fermi level rises through the gap, the defect's charge goes from +1 to 0. (+1/0) is shallow: no deeper state of its electron was found, and a hydrogen-like model with a calculated band mass of 0.3 free-electron masses binds it by under 0.01 eV. No negative state was found to be stable in the gap.", "Counting from the valence-band top, the study from r²SCAN+rVV10's energies, in HSE06's gap of 1.8 eV, has (+1/0) shallow, under 0.01 eV from the conduction-band bottom by a hydrogen-like model.", "At a charge of +1, it has 5 Sr at 2.48 to 2.64 Å, where O had 6 Sr at 2.41 to 2.82 Å (of which 1 Sr is now 3.32 Å away), and lies 0.3 Å off the site.", "At a charge of −1 the extra electrons spread widely from each of the search's usual starting structures that settled in PBEsol, whose conduction band lies too low. So four distorted starting structures were relaxed again at a k-point where that band lies 0.29 eV higher. None gave a settled structure with those electrons localised in the gap. A DX centre isn't ruled out.", "A shallow level's depth isn't the hybrid's own, since the model takes its mass and permittivity from the study in r²SCAN. In our tests on nine oxides of Zn, Cd or main-group metals, DD-RSH-CAM's gap was always wider than the measured one, by 0.7 eV on average. So this gap may be too wide, and levels may lie nearer one edge or both than is given."]}, "run_times": {"this_property": ["Our DFT code, r²SCAN DFPT permittivity and Born charges with their ground state (7 atoms, 72 k-points, further k-points of its own for the field's response): 35 s on 4 vCPUs (AMD EPYC).", "Our DFT code, RPA@r²SCAN dielectric matrix at one q-point with its ground state (7 atoms, 9 k-points, 791 empty bands, 150 eV screening cutoff): 12 s on 16 vCPUs (AMD EPYC).", "Our DFT code, DD-RSH-CAM single point (7 atoms, 75 k-points): 25 s on 16 vCPUs (AMD EPYC).", "Our DFT code, DD-RSH-CAM's screened stand-in single point with band energies (7 atoms, 75 k-points, bands at 1 k-point): 36 s on 16 vCPUs (AMD EPYC).", "Our DFT code, r²SCAN single point, 2 runs (7 atoms): 6 s (75 k-points) and 7 s (243 k-points) on 4 vCPUs (AMD EPYC).", "Our DFT code, r²SCAN single point with band energies, 2 runs (7 atoms, 75 k-points): 6 s (bands at 6 k-points) and 13 s (bands at 39 k-points) on 4 vCPUs (AMD EPYC).", "Our DFT code, HSE06 single point with band energies (7 atoms, 75 k-points, bands at 1 k-point): 24 s on 16 vCPUs (AMD EPYC).", "Our DFT code, r²SCAN single point with band energies (7 atoms, 147 k-points, bands at 4 k-points): 8 s on 4 vCPUs (AMD EPYC).", "Our DFT code, r²SCAN DFPT Γ-point phonons, permittivity and Born charges with their ground state (7 atoms, 72 k-points, further k-points of its own for the field's response): 18 s on 16 vCPUs (AMD EPYC).", "Our DFT code, r²SCAN DFPT Γ-point phonons with their ground state (7 atoms, 392 k-points): 32 s on 16 vCPUs (AMD EPYC).", "pydefect, finite-size charge corrections, 13 runs: 2 to 5 s each on 4 vCPUs (AMD EPYC), summing to 38 s.", "Its runs, timed or not, include those on the perfect crystal, and the semilocal search for the defect's structures."]}}